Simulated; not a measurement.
{"formula": "CdCN2", "space_group": "R-3m", "property": "point defect", "of": {"defect": "Ag on Cd's site"}, "method": {"name": "DD-RSH-CAM supercell at one k-point, with the atoms held where r²SCAN left them after a search in PBEsol, and corrected for its size", "program": "VASP 6.6.1, with our DFT code for the band gap and the permittivities, and pydefect 0.10.1 for the correction", "known_error": "Four deep acceptors' levels were 0.4 to 1.2 eV deeper than measured."}, "notes": ["Charges from +1 to −3 were calculated, in a supercell of 64 atoms whose images lie 9.5 Å apart. There, at one mean-value k-point, away from Γ, VASP relaxed twelve defect structures with PBEsol, and then, with r²SCAN, the best at each charge that the defect held. A relaxation stops, often at its first step in the second functional, once it is predicted to gain under 4 meV more in the first or 8 meV in the second, and that gain is counted. One that runs out of steps may have up to 50 meV left. The size correction (after Kumagai and Oba) uses a static permittivity of 8.1 to 16.9 by axis.", "VASP then ran DD-RSH-CAM on four of the defect's structures and on the perfect cell, with the atoms held. Those are the states that were stable in r²SCAN or might become so, and the hybrid hasn't tested any other charge. The valence-band top is the perfect cell's highest level, moved by r²SCAN's step from its k-point to the true top, and the gap of 4.6 eV is DD-RSH-CAM's by our DFT code. DD-RSH-CAM's share of exact exchange falls from 100% at short range to 24% at long range, which is the inverse of the crystal's electronic permittivity, and is half way between at 0.3 Å.", "Only the nearest neighbours are listed, so longer bonds may be left out.", "The remaining notes are on the crystal's structure and ground state.", "The gap in r²SCAN is typically 20 to 30% too narrow, by our tests."], "values": {"host_band_gap_eV": 4.57, "stable_charges": [0, -1], "further_charges_may_be_stable": true, "transition_levels": [{"charges": "0/-1", "above_valence_band_eV": 1.15, "below_conduction_band_eV": 3.42}]}, "structure": {"cell": {"a": 3.547, "c": 14.549}, "sites": [["Cd", "3a", 0, 0, 0], ["C", "3b", 0, 0, 0.5], ["N", "6c", 0, 0, 0.4156]], "relaxed_in": "r²SCAN", "starting_structure": "a measured one from the Crystallography Open Database"}, "ground_state": {"method": "r²SCAN", "program": "our DFT code", "energy_above_hull_meV_per_atom": 0, "magnetic_order": "none"}, "notes_on_the_results": {"notes": ["As the Fermi level rises through the gap, the defect's charge goes from 0 to −1. (0/−1) lies 1.15 eV above the valence-band top and 3.42 eV below the conduction-band bottom. No positive state was found to be stable in the gap (but no starting structure put a second hole into the first one's distortion).", "Counting from the valence-band top, the study from r²SCAN's energies, in HSE06's gap of 3.6 eV, has (0/−1) at 1.34 eV. That puts (0/−1) 2.29 eV below HSE06's conduction-band bottom. That study's energy at a charge of 0 isn't plain r²SCAN's, whose self-interaction tends to spread a carrier. The trapped hole's energy is taken from its orbital, as calculated in the same structure without that carrier.", "At a charge of −1, it has 6 N at 2.48 Å, where Cd had 6 N at 2.37 Å. At a charge of 0, with one unpaired electron and 32% of the atoms' spin on one Ag, it has 6 N at 2.28 to 2.63 Å, where Cd had 6 N at 2.37 Å.", "With self-interaction taken out, the study in r²SCAN traps a hole 1.34 eV from the valence-band top, at a charge of 0. Methods can differ by half an eV or more on such a carrier, even on one structure.", "Where Ag has a partly filled d or f shell, its levels are less sure, since its structures and spins are r²SCAN's, and a hybrid too can misplace such a shell. At a charge of +1, r²SCAN's own state would be stable. It is left out, since this method can't put a further hole's energy on the same footing as the trapped first one's, so the defect may well turn positive."]}, "run_times": {"this_property": ["Our DFT code, r²SCAN DFPT permittivity and Born charges with their ground state (4 atoms, 320 k-points, further k-points of its own for the field's response): 9 s on 4 vCPUs (AMD EPYC).", "Our DFT code, RPA@r²SCAN dielectric matrix at one q-point with its ground state (4 atoms, 16 k-points, 474 empty bands, 150 eV screening cutoff): 4 s on 4 vCPUs (AMD EPYC).", "Our DFT code, DD-RSH-CAM single point (4 atoms, 196 k-points): 7 s on 16 vCPUs (AMD EPYC).", "Our DFT code, DD-RSH-CAM's screened stand-in single point with band energies (4 atoms, 196 k-points, bands at 2 k-points): 15 s on 16 vCPUs (AMD EPYC).", "Our DFT code, r²SCAN single point (4 atoms, 196 k-points): 4 s on 4 vCPUs (AMD EPYC).", "Our DFT code, HSE06 single point with band energies (4 atoms, 196 k-points, bands at 2 k-points): 13 s on 16 vCPUs (AMD EPYC).", "Our DFT code, r²SCAN single point with band energies (4 atoms, 320 k-points, bands at 4 k-points): 4 s on 4 vCPUs (AMD EPYC).", "Our DFT code, r²SCAN DFPT Γ-point phonons, permittivity and Born charges with their ground state (4 atoms, 320 k-points, further k-points of its own for the field's response): 14 s on 4 vCPUs (AMD EPYC).", "pydefect, finite-size charge corrections, 21 runs: 2 to 4 s each on 4 vCPUs, summing to 57 s.", "Its runs, timed or not, include those on the perfect crystal, and the semilocal search for the defect's structures."]}}